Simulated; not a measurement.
{"subject": "Diffusion of V along the Σ9 (114)[1-10] symmetric tilt boundary of Mo (bcc)", "series": ["Solutes and the host's own atoms diffusing along the Σ9 (114)[1-10] symmetric tilt boundary of Mo (bcc), in which the moving element changes", "Diffusion of V along grain boundaries of Mo (bcc), in which the boundary changes", "Diffusion of V along the Σ9 (114)[1-10] symmetric tilt boundary of metals, in which the host changes"], "method": "Plane-wave PAW r²SCAN, at a cutoff of 450 eV, with no spin–orbit coupling, zero-point energy, tunnelling or entropy. The periodic cell has 144 sites and one defect, 8.9 Å from its images. Its size is fixed, as are the atoms at its second boundary, 13.6 Å away. The perfect crystal's cell has 128 sites, and meshes that are about as dense. A learned potential proposed the defect's forms and the hops between them, some of several atoms at once, within about 4.5 Å of the boundary. An optimiser of ours then relaxed on r²SCAN's forces the forms that might be lowest, and the forms and saddles of the lowest routes, aiming at 0.03 eV/Å, on 5 k-points and with a Gaussian smearing of 0.25 eV. For some lesser hop it found only a path that stays under the route's top, and no saddle. Hops in which atoms pass from site to site in a ring round the cell were left out. Each relaxed hop was traced from end to end, in steps that move no atom by more than about 1 Å, so a short one may have no points but its ends and its top. No frequencies were calculated. Each energy is a single point on 24 k-points, with a search for lower electronic states, extrapolated from a smearing of 0.15 eV. There the program solves a few k-points and interpolates to the rest, and the search's trials take a coarser mesh. The other methods are such single points on r²SCAN's deciding structures, on 24 k-points, scaled to their own volume of Mo: PBEsol (360 eV, lengths × 0.9932) and RPBE (360 eV, lengths × 1.008). Lengths, charges and moments are r²SCAN's. A route is a chain of hops that carries V on without end, at least partly along the named direction, and its migration barrier is its highest point over that defect's lowest form. A guest and its vacancy or extra atom travel together, within about half the cell's width, so routes on which they part are left out. Each activation energy counts from the lowest state in its own cell, so where the boundary binds the mover it can have a higher one than the crystal and still carry more. An activation energy adds the cost of forming that defect from the lowest state of V in the same cell, with the host's atoms taken from or given to the perfect crystal.", "known_errors": "In random cases without a gap, a second search, twice as hard and on another potential, changed the easiest direction's value by 0.03 eV on average (2% of the mean value), and by over 0.1 eV in 4 of 32, and the other direction's by 0.02 eV on average (1% of the mean value), and by over 0.1 eV in 3 of 32. In tests, mostly of metals' grain boundaries, a new search in a cell of about twice the area changed the easiest direction's value by 0.15 eV on average (8% of the mean value), and by over 0.1 eV in 7 of 12, and the other direction's by 0.13 eV on average (6% of the mean value), and by over 0.1 eV in 3 of 11. One ordered boundary or interface at 0 K isn't a real one, which is more disordered and has many routes.", "lab_check": "This sort missed its lab check, of activation energies in metals. Differences between guests in one metal were off by 0.41 eV, or 148% of their measured size. Differences between metals' self-diffusion were off by 0.50 eV, or 54% of their measured size. Most guests' measurements are of the triple product, which includes segregation, and were compared with the route's top over the guest in the perfect crystal. The median of three of our higher-energy boundaries stood for a polycrystal. Each was taken in its easiest direction, though a real polycrystal needs the harder ones too.", "clean_boundary": {"method": "r²SCAN", "crystal": "bcc", "sigma": 9, "disorientation_deg": 38.94, "energy_J_m2": 2.092, "excess_volume_A": 0.28, "work_of_separation_J_m2": 4.62, "roomiest_hole_radius_A": 2.16, "roomiest_hole_radius_in_the_bulk_A": 1.76, "repeat_in_coincidence_cells": 1, "found_by": "A search of 4,079 trials on interatomic potentials, ranked by the learned PET-MAD, varied the grains' slide, the boundary's number of atoms and its repeat, at the crystal's composition. r²SCAN relaxed the lowest candidates, and this is the lowest of those that ended soundly, or the simplest that ties with it."}, "in_the_perfect_crystal": [{"defect": "V on a site", "searched": {"PET-MAD": {"starts": 5, "forms": 1}, "r²SCAN": {"forms": 1}}, "forms": [{"form": "A", "V": {"neighbours_A": {"Mo": [2.71, 2.71, 2.71, 2.71, 2.71, 2.71, 2.71, 2.71, 3.14, 3.14, 3.14, 3.14, 3.14, 3.14]}, "next_atom_beyond_those_A": 4.45, "Voronoi_volume_A3": 15.4, "from_the_nearest_Mo_site_A": 0.0, "Bader_charge_e": 0.74, "moment_muB": 0.0}, "over_the_lowest_form_eV": {"r²SCAN": 0.0}}], "lowest_form_over_the_lowest_state_of_V_here_eV": {"r²SCAN": 0.0, "PBEsol": 0.0, "RPBE": 0.0}}, {"defect": "V in place of Mo, with one Mo vacancy", "searched": {"PET-MAD": {"starts": 25, "forms": 7, "paths": 17}, "r²SCAN": {"forms": 7, "paths": 2, "further_tops_looked_at": 2}}, "forms": [{"form": "A", "V": {"neighbours_A": {"Mo": [2.71, 2.71, 2.71, 2.71, 2.71, 2.71, 2.71, 2.71, 3.14, 3.14, 3.14, 3.14, 3.14, 3.14]}, "next_atom_beyond_those_A": 4.45, "Voronoi_volume_A3": 15.4, "from_the_nearest_Mo_site_A": 0.0, "Bader_charge_e": 0.74, "moment_muB": 0.0}, "emptiest_Mo_site_before_it_was_emptied": {"neighbours_A": {"Mo": [2.73, 2.73, 2.73, 2.73, 2.73, 2.73, 2.73, 2.73, 3.15, 3.15, 3.15, 3.15, 3.15, 3.15]}, "next_atom_beyond_those_A": 4.46, "Voronoi_volume_A3": 15.6}, "nearest_atom_to_that_site_now_A": 2.71, "V_to_that_A": 7.04, "over_the_lowest_form_eV": {"r²SCAN": 0.0}}, {"form": "B", "V": {"neighbours_A": {"Mo": [2.71, 2.71, 2.71, 2.71, 2.71, 2.71, 2.71, 2.73, 3.13, 3.13, 3.13, 3.13, 3.13, 3.15]}, "next_atom_beyond_those_A": 4.45, "Voronoi_volume_A3": 15.4, "from_the_nearest_Mo_site_A": 0.0, "Bader_charge_e": 0.74, "moment_muB": 0.0}, "emptiest_Mo_site_before_it_was_emptied": {"neighbours_A": {"Mo": [2.73, 2.73, 2.73, 2.73, 2.73, 2.73, 2.73, 2.73, 3.15, 3.15, 3.15, 3.15, 3.15, 3.15]}, "next_atom_beyond_those_A": 4.46, "Voronoi_volume_A3": 15.6}, "nearest_atom_to_that_site_now_A": 2.71, "V_to_that_A": 5.23, "over_the_lowest_form_eV": {"r²SCAN": 0.01}}, {"form": "C", "V": {"neighbours_A": {"Mo": [2.71, 2.71, 2.71, 2.71, 2.71, 2.71, 2.71, 2.71, 3.13, 3.13, 3.13, 3.13, 3.14, 3.14]}, "next_atom_beyond_those_A": 4.45, "Voronoi_volume_A3": 15.4, "from_the_nearest_Mo_site_A": 0.0, "Bader_charge_e": 0.75, "moment_muB": 0.0}, "emptiest_Mo_site_before_it_was_emptied": {"neighbours_A": {"Mo": [2.73, 2.73, 2.73, 2.73, 2.73, 2.73, 2.73, 2.73, 3.15, 3.15, 3.15, 3.15, 3.15, 3.15]}, "next_atom_beyond_those_A": 4.46, "Voronoi_volume_A3": 15.6}, "nearest_atom_to_that_site_now_A": 2.71, "V_to_that_A": 4.45, "over_the_lowest_form_eV": {"r²SCAN": 0.04}}, {"form": "D", "V": {"neighbours_A": {"Mo": [2.7, 2.7, 2.7, 2.7, 2.7, 2.7, 2.72, 3.12, 3.12, 3.12, 3.14, 3.14, 3.14]}, "next_atom_beyond_those_A": 4.44, "Voronoi_volume_A3": 16.8, "from_the_nearest_Mo_site_A": 0.0, "Bader_charge_e": 0.75, "moment_muB": 0.0}, "emptiest_Mo_site_before_it_was_emptied": {"neighbours_A": {"Mo": [2.73, 2.73, 2.73, 2.73, 2.73, 2.73, 2.73, 2.73, 3.15, 3.15, 3.15, 3.15, 3.15, 3.15]}, "next_atom_beyond_those_A": 4.46, "Voronoi_volume_A3": 15.6}, "nearest_atom_to_that_site_now_A": 2.69, "V_to_that_A": 2.73, "over_the_lowest_form_eV": {"r²SCAN": 0.18}}], "lowest_form_over_the_lowest_state_of_V_here_eV": {"r²SCAN": 3.07, "PBEsol": 2.99, "RPBE": 2.77}, "main_hops": [{"hop": 1, "between_forms": ["D", "one that isn't listed"], "atoms_that_move_A": [["Mo", 2.67]], "Mo_at_the_top": {"neighbours_A": {"Mo": [2.62, 2.63, 2.68, 2.72, 2.73], "V": [2.68]}, "next_atom_beyond_those_A": 3.17, "Voronoi_volume_A3": 19.2, "Bader_charge_e": 0.06, "moment_muB": -0.0}, "top_over_the_lowest_form_eV": {"r²SCAN": 1.44}}, {"hop": 2, "between_forms": ["D", "D"], "atoms_that_move_A": [["V", 2.73]], "V_at_the_top": {"neighbours_A": {"Mo": [2.64, 2.64, 2.64, 2.65, 2.65, 2.65]}, "next_atom_beyond_those_A": 3.37, "Voronoi_volume_A3": 19.1, "Bader_charge_e": 0.76, "moment_muB": 0.6}, "top_over_its_two_ends_eV": {"r²SCAN": [1.33, 1.33]}, "top_over_the_lowest_form_eV": {"r²SCAN": 1.51}}], "lowest_route_in_any_direction": {"hops_in_a_repeat": 5, "repeat_A": 2.74, "highest_hop": 2, "migration_barrier_eV": {"r²SCAN": 1.51, "PBEsol": 1.41, "RPBE": 1.32}}}, {"defect": "V as an interstitial, or on a site beside an interstitial Mo atom", "not_calculated": "The learned potential put this defect's forms, and any routes that it found, over 1 eV above another's."}], "at_the_boundary": [{"defect": "V on a site", "searched": {"PET-MAD": {"starts": 28, "forms": 13}, "r²SCAN": {"forms": 3}}, "forms": [{"form": "A", "V": {"height_A": 0.08, "neighbours_A": {"Mo": [2.5, 2.56, 2.58, 2.64, 2.64, 2.64, 2.64, 2.93, 2.93, 3.03, 3.04]}, "next_atom_beyond_those_A": 4.2, "Voronoi_volume_A3": 14.4, "from_the_nearest_Mo_site_A": 0.02, "Bader_charge_e": 0.51, "moment_muB": 0.0}, "over_the_lowest_form_eV": {"r²SCAN": 0.0}}, {"form": "B", "V": {"height_A": 0.11, "neighbours_A": {"Mo": [2.52, 2.53, 2.57, 2.64, 2.64, 2.64, 2.65, 2.92, 2.94, 3.03, 3.03]}, "next_atom_beyond_those_A": 4.22, "Voronoi_volume_A3": 14.4, "from_the_nearest_Mo_site_A": 0.03, "Bader_charge_e": 0.51, "moment_muB": 0.0}, "over_the_lowest_form_eV": {"r²SCAN": 0.02}}], "lowest_form_over_the_lowest_state_of_V_here_eV": {"r²SCAN": 0.0, "PBEsol": 0.0, "RPBE": 0.0}}, {"defect": "V in place of Mo, with one Mo vacancy", "not_calculated": "The learned potential put this defect's forms, and any routes that it found, over 1 eV above another's."}, {"defect": "V as an interstitial, or on a site beside an interstitial Mo atom", "searched": {"PET-MAD": {"starts": 182, "forms": 84, "paths": 1184}, "r²SCAN": {"forms": 14, "paths": 7, "further_tops_looked_at": 28}}, "forms": [{"form": "A", "V": {"height_A": 1.21, "neighbours_A": {"Mo": [2.4, 2.47, 2.47, 2.62, 2.62, 2.64, 2.64, 2.93, 3.13, 3.13, 3.14]}, "next_atom_beyond_those_A": 3.72, "Voronoi_volume_A3": 14.4, "from_the_nearest_Mo_site_A": 1.24, "Bader_charge_e": 0.54, "moment_muB": 0.0}, "Mo_atom_farthest_off_a_site": {"height_A": 0.53, "neighbours_A": {"Mo": [2.38, 2.49, 2.7, 2.7, 2.87, 2.94, 2.94, 3.0, 3.04, 3.04], "V": [2.47]}, "next_atom_beyond_those_A": 3.6, "Voronoi_volume_A3": 15.1, "from_the_nearest_Mo_site_A": 1.36}, "V_to_that_A": 2.47, "host_atoms_well_off_their_sites": 1, "over_the_lowest_form_eV": {"r²SCAN": 0.0}}, {"form": "B", "V": {"height_A": 0.45, "neighbours_A": {"Mo": [2.32, 2.42, 2.5, 2.62, 2.63, 2.83, 2.93, 2.94, 2.94]}, "next_atom_beyond_those_A": 3.1, "Voronoi_volume_A3": 14.6, "from_the_nearest_Mo_site_A": 1.43, "Bader_charge_e": 0.54, "moment_muB": 0.0}, "host_atoms_well_off_their_sites": 1, "over_the_lowest_form_eV": {"r²SCAN": 0.11}}, {"form": "C", "V": {"height_A": 0.35, "neighbours_A": {"Mo": [2.31, 2.34, 2.34, 2.57, 2.57, 2.65, 2.71, 2.95, 2.96]}, "next_atom_beyond_those_A": 3.47, "Voronoi_volume_A3": 13.6, "from_the_nearest_Mo_site_A": 1.88, "Bader_charge_e": 0.42, "moment_muB": 0.0}, "over_the_lowest_form_eV": {"r²SCAN": 0.17}}, {"form": "D", "V": {"height_A": 1.12, "neighbours_A": {"Mo": [2.18, 2.44, 2.51, 2.53, 2.62, 2.62]}, "next_atom_beyond_those_A": 2.94, "Voronoi_volume_A3": 14.2, "from_the_nearest_Mo_site_A": 1.43, "Bader_charge_e": 0.5, "moment_muB": 0.0}, "over_the_lowest_form_eV": {"r²SCAN": 0.27}}, {"form": "E", "V": {"height_A": 1.4, "neighbours_A": {"Mo": [2.4, 2.53, 2.65, 2.65, 2.72, 2.72, 2.73, 2.84, 2.97, 3.01, 3.09, 3.09]}, "next_atom_beyond_those_A": 3.45, "Voronoi_volume_A3": 14.5, "from_the_nearest_Mo_site_A": 0.25, "Bader_charge_e": 0.69, "moment_muB": 0.0}, "Mo_atom_farthest_off_a_site": {"height_A": 0.55, "neighbours_A": {"Mo": [2.39, 2.55, 2.66, 2.66, 2.84, 2.86, 2.93, 2.93], "V": [2.4]}, "next_atom_beyond_those_A": 3.2, "Voronoi_volume_A3": 15.0, "from_the_nearest_Mo_site_A": 1.6}, "V_to_that_A": 2.4, "host_atoms_well_off_their_sites": 2, "over_the_lowest_form_eV": {"r²SCAN": 0.31}}, {"form": "F", "V": {"height_A": 1.37, "neighbours_A": {"Mo": [2.58, 2.63, 2.63, 2.66, 2.68, 2.68, 2.69, 2.8, 3.01, 3.22, 3.22, 3.22, 3.23]}, "next_atom_beyond_those_A": 3.66, "Voronoi_volume_A3": 15.2, "from_the_nearest_Mo_site_A": 0.12, "Bader_charge_e": 0.66, "moment_muB": 0.0}, "Mo_atom_farthest_off_a_site": {"height_A": 0.97, "neighbours_A": {"Mo": [2.26, 2.51, 2.57, 2.57, 2.75, 2.8], "V": [2.66]}, "next_atom_beyond_those_A": 3.12, "Voronoi_volume_A3": 15.2, "from_the_nearest_Mo_site_A": 1.27}, "V_to_that_A": 2.66, "host_atoms_well_off_their_sites": 2, "over_the_lowest_form_eV": {"r²SCAN": 0.89}}], "lowest_form_over_the_lowest_state_of_V_here_eV": {"r²SCAN": 1.45, "PBEsol": 1.37, "RPBE": 1.33}, "main_hops": [{"hop": 1, "between_forms": ["D", "C"], "atoms_that_move_A": [["V", 2.76], ["Mo", 1.36]], "V_at_the_top": {"height_A": 0.94, "neighbours_A": {"Mo": [2.14, 2.32, 2.46]}, "next_atom_beyond_those_A": 2.73, "Voronoi_volume_A3": 14.4, "Bader_charge_e": 0.51, "moment_muB": 0.0}, "top_over_its_two_ends_eV": {"r²SCAN": [0.06, 0.16]}, "top_over_the_lowest_form_eV": {"r²SCAN": 0.33}}, {"hop": 2, "between_forms": ["B", "F"], "atoms_that_move_A": [["V", 1.54], ["Mo", 1.5]], "V_at_the_top": {"height_A": 1.14, "neighbours_A": {"Mo": [2.39, 2.52, 2.65, 2.66, 2.72, 2.78, 2.79, 3.08, 3.09, 3.09, 3.12]}, "next_atom_beyond_those_A": 3.68, "Voronoi_volume_A3": 15.6, "Bader_charge_e": 0.58, "moment_muB": 0.0}, "top_over_its_two_ends_eV": {"r²SCAN": [0.96, 0.18]}, "top_over_the_lowest_form_eV": {"r²SCAN": 1.07}}, {"hop": 3, "between_forms": ["E", "F"], "atoms_that_move_A": [["Mo", 1.43], ["Mo", 1.37]], "Mo_at_the_top": {"height_A": 1.18, "neighbours_A": {"Mo": [2.4, 2.64, 2.73, 2.73, 2.8, 2.8, 2.98, 2.99], "V": [2.67]}, "next_atom_beyond_those_A": 3.2, "Voronoi_volume_A3": 16.0, "Bader_charge_e": -0.2, "moment_muB": -0.0}, "top_over_its_two_ends_eV": {"r²SCAN": [1.01, 0.42]}, "top_over_the_lowest_form_eV": {"r²SCAN": 1.31}}], "lowest_route_along_[1-10]": {"hops_in_a_repeat": 2, "repeat_A": {"[1-10]": 4.46, "[22-1]": 0.0}, "highest_hop": 1, "migration_barrier_eV": {"r²SCAN": 0.33, "PBEsol": 0.37, "RPBE": 0.37}}, "lowest_route_along_[22-1]": {"hops_in_a_repeat": 5, "repeat_A": {"[1-10]": 2.23, "[22-1]": 4.73}, "highest_hop": 3, "migration_barrier_eV": {"r²SCAN": 1.31, "PBEsol": 1.33, "RPBE": 1.23}}}], "result": {"in the perfect crystal": {"carried_in_r²SCAN_by": "V in place of Mo, with one Mo vacancy", "activation_energy_eV": {"r²SCAN": 4.58, "PBEsol": 4.4, "RPBE": 4.09}}, "along [1-10]": {"carried_in_r²SCAN_by": "V as an interstitial, or on a site beside an interstitial Mo atom", "activation_energy_eV": {"r²SCAN": 1.78, "PBEsol": 1.75, "RPBE": 1.71}}, "along [22-1]": {"carried_in_r²SCAN_by": "V as an interstitial, or on a site beside an interstitial Mo atom", "activation_energy_eV": {"r²SCAN": 2.77, "PBEsol": 2.7, "RPBE": 2.56}}, "segregation_energy_eV_negative_if_bound": {"r²SCAN": -0.11, "PBEsol": -0.12, "RPBE": -0.06}, "easiest_top_over_the_lowest_state_in_the_perfect_crystal_eV": {"r²SCAN": 1.67, "PBEsol": 1.63, "RPBE": 1.64}, "easiest_direction_less_the_perfect_crystal_eV": {"r²SCAN": -2.8, "PBEsol": -2.65, "RPBE": -2.38}, "agreement": "The methods agree on the sign. In r²SCAN, PBEsol and RPBE the activation energy is lower along the boundary. They span 0.42 eV, or 15% of the largest.", "with_the_segregation_energy_counted": {"about": "That difference plus the segregation energy is the change in the activation energy of the flux of V, while it's dilute and in equilibrium with the perfect crystal. A strongly bound one soon fills its sites, and then gains less.", "easiest_direction_less_the_perfect_crystal_eV": {"r²SCAN": -2.92, "PBEsol": -2.77, "RPBE": -2.45}, "agreement": "The methods agree on the sign. In r²SCAN, PBEsol and RPBE that flux has a lower activation energy along the boundary. They span 0.47 eV, or 16% of the largest."}, "log10_rates": {"about": "The common logarithm of (kT/h) exp(−E/kT), per second, with that activation energy as E. The prefactor is assumed, and entropies and correlation are left out, so it may be off by a few powers of ten.", "at_100_C": {"easiest direction": {"r²SCAN": -11.2, "PBEsol": -10.7, "RPBE": -10.2, "spread": 1.0}, "perfect crystal": {"r²SCAN": -49.0, "PBEsol": -46.5, "RPBE": -42.3, "spread": 6.7}}, "at_400_C": {"easiest direction": {"r²SCAN": -0.2, "PBEsol": 0.0, "RPBE": 0.3, "spread": 0.5}, "perfect crystal": {"r²SCAN": -21.1, "PBEsol": -19.8, "RPBE": -17.5, "spread": 3.6}}}}, "structures": {"of": "V as an interstitial, or on a site beside an interstitial Mo atom, at the boundary, relaxed in r²SCAN", "cell_A": [[8.9117, 0.0, 0.0], [0.0, 9.4523, 0.0], [0.0, 0.0, 27.2938]], "boundary_at_z_A": 13.65, "symbols": "Mo Mo Mo Mo Mo Mo Mo Mo Mo Mo Mo Mo Mo Mo Mo Mo Mo Mo Mo Mo Mo Mo Mo Mo Mo Mo Mo Mo Mo Mo Mo Mo Mo Mo Mo Mo Mo Mo Mo Mo Mo Mo Mo Mo Mo Mo Mo Mo Mo Mo Mo Mo Mo Mo Mo Mo Mo Mo Mo Mo Mo Mo Mo Mo Mo Mo Mo Mo Mo Mo Mo Mo Mo Mo Mo Mo Mo Mo Mo Mo Mo Mo Mo Mo Mo Mo Mo Mo Mo Mo Mo Mo Mo Mo Mo Mo Mo Mo Mo Mo Mo Mo Mo Mo Mo Mo Mo Mo Mo Mo Mo Mo Mo Mo Mo Mo Mo Mo Mo Mo Mo Mo Mo Mo Mo Mo Mo Mo Mo Mo Mo Mo Mo Mo Mo Mo Mo Mo Mo Mo Mo Mo Mo Mo V", "lowest_form_A": [[1.11, 3.7, 0.08], [1.11, 1.07, 0.3], [-1.11, 3.19, 1.47], [3.34, 0.53, 25.36], [-1.11, 3.08, 26.03], [5.57, 3.7, 0.08], [5.57, 1.07, 0.3], [3.34, 3.19, 1.47], [7.8, 0.53, 25.36], [3.34, 3.08, 26.03], [3.34, 8.43, 0.08], [3.34, 5.8, 0.3], [1.11, 7.92, 1.47], [5.57, 5.26, 25.36], [1.11, 7.8, 26.03], [7.8, 8.43, 0.08], [7.8, 5.8, 0.3], [5.57, 7.92, 1.47], [10.03, 5.26, 25.36], [5.57, 7.8, 26.03], [3.34, 0.63, 2.08], [1.12, 2.67, 2.86], [1.12, 0.08, 3.54], [3.34, 2.15, 4.34], [1.12, 4.27, 5.04], [1.12, 1.66, 5.8], [-1.11, 3.76, 6.52], [3.34, 1.14, 7.3], [1.11, 3.23, 8.02], [1.14, 0.63, 8.75], [-1.11, 2.71, 9.51], [3.34, 0.1, 10.23], [1.05, 2.21, 11.06], [-1.11, 4.48, 11.44], [3.34, 1.66, 12.39], [1.12, 0.98, 13.74], [1.26, 3.61, 14.09], [3.34, 1.48, 15.14], [-1.12, 4.05, 15.84], [1.12, 2.0, 16.56], [1.12, 4.6, 17.25], [-1.12, 2.53, 18.05], [1.12, 0.42, 18.74], [1.11, 3.05, 19.5], [3.34, 0.95, 20.21], [-1.11, 3.6, 21.0], [1.12, 1.49, 21.7], [1.12, 4.12, 22.45], [3.34, 2.0, 23.17], [-1.11, 4.67, 23.95], [1.12, 2.54, 24.66], [7.8, 0.63, 2.08], [5.57, 2.67, 2.86], [5.57, 0.08, 3.54], [7.8, 2.15, 4.33], [5.57, 4.28, 5.04], [5.57, 1.66, 5.8], [3.34, 3.76, 6.52], [7.8, 1.15, 7.26], [5.57, 3.23, 8.02], [5.54, 0.63, 8.75], [3.34, 2.73, 9.5], [7.8, 0.06, 10.06], [5.63, 2.21, 11.06], [3.34, 4.22, 11.7], [7.8, 2.79, 13.11], [5.57, 0.98, 13.74], [5.41, 3.62, 14.08], [7.8, 1.42, 15.19], [3.34, 4.06, 15.81], [5.56, 2.0, 16.55], [5.56, 4.61, 17.25], [3.34, 2.54, 18.04], [5.56, 0.42, 18.73], [5.57, 3.05, 19.5], [7.8, 0.95, 20.22], [3.34, 3.6, 21.0], [5.57, 1.49, 21.7], [5.57, 4.12, 22.45], [7.8, 2.0, 23.17], [3.34, 4.67, 23.95], [5.57, 2.54, 24.66], [5.57, 5.36, 2.08], [3.34, 7.4, 2.85], [3.34, 4.8, 3.55], [5.57, 6.87, 4.33], [3.34, 9.01, 5.03], [3.34, 6.38, 5.8], [1.12, 8.5, 6.5], [5.57, 5.85, 7.29], [3.34, 7.96, 8.0], [3.34, 5.33, 8.75], [1.13, 7.46, 9.46], [5.53, 4.83, 10.23], [3.34, 6.92, 10.98], [1.21, 8.94, 11.66], [5.56, 6.4, 12.39], [3.34, 5.77, 13.73], [3.34, 8.37, 14.01], [5.56, 6.18, 15.14], [1.12, 8.77, 15.77], [3.34, 6.74, 16.54], [3.34, 9.34, 17.25], [1.11, 7.26, 18.03], [3.34, 5.15, 18.75], [3.34, 7.78, 19.49], [5.57, 5.67, 20.21], [1.12, 8.32, 20.99], [3.34, 6.22, 21.7], [3.34, 8.84, 22.45], [5.57, 6.73, 23.16], [1.11, 9.39, 23.95], [3.34, 7.27, 24.66], [10.03, 5.36, 2.08], [7.8, 7.4, 2.84], [7.8, 4.8, 3.55], [10.03, 6.87, 4.33], [7.8, 9.01, 5.03], [7.8, 6.38, 5.77], [5.57, 8.49, 6.5], [10.03, 5.85, 7.29], [7.8, 7.96, 7.97], [7.8, 5.37, 8.7], [5.56, 7.46, 9.46], [10.06, 4.83, 10.23], [7.8, 7.07, 11.01], [5.47, 8.93, 11.66], [10.04, 6.4, 12.39], [7.8, 5.6, 13.74], [7.79, 8.2, 14.25], [10.03, 6.18, 15.14], [5.56, 8.77, 15.77], [7.8, 6.71, 16.55], [7.8, 9.32, 17.28], [5.57, 7.26, 18.03], [7.8, 5.15, 18.75], [7.8, 7.78, 19.5], [10.02, 5.67, 20.21], [5.57, 8.32, 20.99], [7.8, 6.21, 21.71], [7.8, 8.84, 22.45], [10.03, 6.73, 23.16], [5.57, 9.39, 23.95], [7.8, 7.27, 24.66], [-1.11, 0.41, 12.44]], "top_of_the_easiest_route_A": [[1.11, 3.7, 0.08], [1.11, 1.07, 0.3], [-1.11, 3.19, 1.47], [3.34, 0.53, 25.36], [-1.11, 3.08, 26.03], [5.57, 3.7, 0.08], [5.57, 1.07, 0.3], [3.34, 3.19, 1.47], [7.8, 0.53, 25.36], [3.34, 3.08, 26.03], [3.34, 8.43, 0.08], [3.34, 5.8, 0.3], [1.11, 7.92, 1.47], [5.57, 5.26, 25.36], [1.11, 7.8, 26.03], [7.8, 8.43, 0.08], [7.8, 5.8, 0.3], [5.57, 7.92, 1.47], [10.03, 5.26, 25.36], [5.57, 7.8, 26.03], [3.36, 0.62, 2.08], [1.14, 2.64, 2.84], [1.14, 0.04, 3.54], [3.38, 2.11, 4.33], [1.16, 4.23, 5.02], [1.16, 1.59, 5.78], [-1.05, 3.7, 6.5], [3.41, 1.04, 7.27], [1.18, 3.16, 7.96], [1.18, 0.51, 8.74], [-1.03, 2.64, 9.46], [3.43, -0.04, 10.22], [1.23, 2.04, 10.84], [-1.01, 4.16, 11.7], [3.46, 1.49, 12.29], [1.14, 1.1, 13.74], [0.66, 3.72, 14.59], [3.29, 1.63, 15.09], [-1.34, 4.17, 15.9], [1.03, 2.05, 16.61], [1.03, 4.73, 17.32], [-1.2, 2.62, 18.07], [1.05, 0.49, 18.74], [1.06, 3.13, 19.51], [3.29, 1.01, 20.2], [-1.16, 3.65, 21.0], [1.08, 1.54, 21.7], [1.08, 4.16, 22.45], [3.32, 2.03, 23.16], [-1.13, 4.69, 23.95], [1.1, 2.56, 24.66], [7.81, 0.62, 2.08], [5.59, 2.64, 2.85], [5.6, 0.04, 3.54], [7.84, 2.11, 4.33], [5.62, 4.23, 5.02], [5.63, 1.59, 5.79], [3.4, 3.7, 6.49], [7.86, 1.05, 7.29], [5.65, 3.16, 7.98], [5.66, 0.52, 8.75], [3.45, 2.62, 9.41], [7.88, -0.02, 10.27], [5.69, 2.09, 10.95], [3.59, 4.16, 11.57], [7.88, 1.62, 12.38], [5.58, 1.01, 13.74], [5.61, 3.63, 13.64], [7.71, 1.52, 15.18], [3.25, 4.17, 15.82], [5.47, 2.09, 16.53], [5.46, 4.72, 17.26], [3.27, 2.63, 18.03], [5.5, 0.5, 18.73], [5.5, 3.12, 19.5], [7.74, 1.01, 20.21], [3.29, 3.66, 21.0], [5.53, 1.54, 21.7], [5.54, 4.16, 22.45], [7.77, 2.03, 23.16], [3.33, 4.69, 23.95], [5.56, 2.56, 24.66], [5.58, 5.34, 2.07], [3.36, 7.37, 2.85], [3.37, 4.77, 3.54], [5.61, 6.83, 4.33], [3.39, 8.95, 5.03], [3.4, 6.32, 5.78], [1.17, 8.42, 6.5], [5.64, 5.78, 7.28], [3.41, 7.88, 7.99], [3.43, 5.26, 8.73], [1.19, 7.37, 9.47], [5.69, 4.73, 10.24], [3.42, 6.85, 10.96], [1.18, 8.86, 11.76], [5.62, 6.34, 12.38], [3.32, 5.72, 13.74], [3.29, 8.37, 13.9], [5.48, 6.32, 15.12], [1.06, 8.89, 15.75], [3.26, 6.83, 16.52], [3.27, 9.43, 17.21], [1.05, 7.36, 18.03], [3.28, 5.24, 18.75], [3.28, 7.85, 19.48], [5.51, 5.74, 20.21], [1.07, 8.38, 21.0], [3.3, 6.27, 21.7], [3.31, 8.88, 22.44], [5.54, 6.76, 23.17], [1.1, 9.42, 23.95], [3.33, 7.29, 24.66], [10.04, 5.34, 2.07], [7.82, 7.37, 2.85], [7.83, 4.77, 3.54], [10.06, 6.83, 4.32], [7.84, 8.95, 5.03], [7.85, 6.32, 5.79], [5.63, 8.43, 6.5], [10.09, 5.79, 7.26], [7.87, 7.89, 8.0], [7.87, 5.26, 8.74], [5.66, 7.37, 9.47], [10.11, 4.74, 10.16], [7.89, 6.83, 10.97], [5.66, 8.87, 11.7], [10.1, 6.3, 12.37], [7.75, 5.78, 13.76], [7.87, 8.4, 13.55], [9.94, 6.39, 15.14], [5.48, 8.86, 15.78], [7.71, 6.85, 16.54], [7.72, 9.41, 17.25], [5.49, 7.36, 18.02], [7.72, 5.24, 18.76], [7.74, 7.85, 19.49], [9.97, 5.75, 20.22], [5.52, 8.38, 20.99], [7.76, 6.27, 21.7], [7.76, 8.88, 22.45], [10.0, 6.76, 23.17], [5.55, 9.42, 23.95], [7.79, 7.29, 24.66], [1.66, 3.58, 12.71]]}, "run_times": ["search for forms and paths on the learned potential PET-MAD, 23 runs (127 to 145 atoms): 1 to 1,446 s each on 8 vCPUs (AMD EPYC, AMD EPYC 9755, Intel Xeon).", "search for forms and paths on the learned potential PET-MAD, 3 runs (143 to 145 atoms): 32 to 7,244 s each on 16 vCPUs (AMD EPYC 9755, Intel Xeon 6975P-C).", "force constants on the learned potential PET-MAD, from which DFT's optimiser starts, 16 runs (144 to 145 atoms): 40 to 217 s each on 8 vCPUs (AMD EPYC 9755).", "r²SCAN relaxations of forms, paths and saddles in the DFT code, 20 runs (144 to 145 atoms): 23 to 738 s each on one H100.", "r²SCAN single point, with a search for lower electronic states, in the DFT code, 18 runs (127 to 145 atoms): 25 to 53 s each on one H100.", "PBEsol stresses of the perfect crystal, for its lattice, in the DFT code (1 atoms): 5 s on 16 vCPUs (AMD EPYC).", "PBEsol single point, with a search for lower electronic states, in the DFT code, 10 runs (127 to 145 atoms): 21 to 34 s each on one H100.", "RPBE stresses of the perfect crystal, for its lattice, in the DFT code (1 atoms): 4 s on 16 vCPUs (AMD EPYC).", "RPBE single point, with a search for lower electronic states, in the DFT code, 10 runs (127 to 145 atoms): 19 to 30 s each on one H100.", "r²SCAN single point, with a search for lower electronic states, in the DFT code (144 atoms): 53 s on one H200.", "r²SCAN relaxations of forms, paths and saddles in the DFT code, 9 runs (127 to 128 atoms): 528 to 2,427 s each on 16 vCPUs (AMD EPYC 9755, Intel Xeon 6975P-C, Intel Xeon Platinum 8259CL).", "r²SCAN single point, with a search for lower electronic states, in the DFT code (128 atoms): 265 s on 16 vCPUs (AMD EPYC).", "PBEsol single point, with a search for lower electronic states, in the DFT code (128 atoms): 26 s on one H200.", "RPBE single point, with a search for lower electronic states, in the DFT code (128 atoms): 15 s on one H200."]}